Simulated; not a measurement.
{"formula": "AgGaO2", "space_group": "R-3m", "property": "point defect", "of": {"defect": "Ag vacancy"}, "method": {"name": "HSE06 supercell at one k-point, with the atoms relaxed from where r²SCAN left them after a search in PBEsol, and corrected for its size, with r²SCAN's changes of energy in a larger supercell of 140 atoms", "program": "VASP 6.6.1, with our DFT code for the band gap and the permittivities, and pydefect 0.10.1 for the correction", "known_error": "This sort of defect wasn't checked systematically, but donors' levels deeper than 0.1 eV were 0.3 eV from measured ones on average, and anion vacancies' 0.5 eV; those tests had no larger supercell and no relaxation in the hybrid."}, "notes": ["Charges from +1 to −1 were calculated, in a supercell of 72 atoms whose images lie 9.7 Å apart. There, at one mean-value k-point, away from Γ, VASP relaxed nine defect structures with PBEsol, and then, with r²SCAN, the best at each charge that the defect held. A relaxation stops, often at its first step in the second functional, once it is predicted to gain under 4 meV more in the first or 8 meV in the second, and that gain is counted. One that runs out of steps may have up to 50 meV left. The size correction (after Kumagai and Oba) uses a static permittivity of 8.3 to 11.8 by axis.", "A shallow level's depth isn't the hybrid's own, since the model takes its mass and permittivity from the study in r²SCAN.", "The remaining notes are on the crystal's structure and ground state.", "r²SCAN puts Cu's and Ag's filled d levels too high, so such a compound's gap is typically 0.8 to 1.5 eV too narrow, and can close."], "caution": "Some of these results are doubtful; see the notes after them.", "structure": {"cell": {"a": 2.984, "c": 18.626}, "sites": [["Ag", "3a", 0, 0, 0], ["Ga", "3b", 0, 0, 0.5], ["O", "6c", 0, 0, 0.1128]], "relaxed_in": "r²SCAN", "starting_structure": "a calculated one from the Open Quantum Materials Database"}, "values": {"host_band_gap_eV": 2.02, "stable_charges": [0, -1], "transition_levels": [{"charges": "0/-1", "above_valence_band_eV": 0.09, "below_conduction_band_eV": 1.93, "kind": "shallow acceptor"}]}, "ground_state": {"method": "r²SCAN", "program": "our DFT code", "energy_above_hull_meV_per_atom": 0, "magnetic_order": "none"}, "notes_on_the_results": {"notes": ["VASP then relaxed the perfect cell and four of the defect's structures in HSE06, on the same lattice. The perfect cell's atoms hardly moved. The valence-band top is the perfect cell's highest level, moved by r²SCAN's step from its k-point to the true top, and the gap of 2.0 eV is HSE06's by our DFT code.", "With r²SCAN, VASP also relaxed the states that are stable or nearly so in a larger supercell, of 140 atoms whose images lie 12.9 Å apart, and corrected them likewise. That changed their energies by −0.04 eV at −1. HSE06 wasn't run in that cell, and its energies at those charges are given the same changes.", "As the Fermi level rises through the gap, the defect's charge goes from 0 to −1. (0/−1) is shallow: no deeper state of its hole was found, and a hydrogen-like model with a calculated band mass of 0.72 free-electron masses binds it by roughly 0.089 eV. No positive state was found to be stable in the gap (though the crossing (+1/−1) lies only 0.40 eV inside the valence band).", "Counting from the valence-band top, the study from r²SCAN's energies, in the same gap, has (0/−1) shallow, about 0.089 eV from the valence-band top by a hydrogen-like model.", "At a charge of −1, its 2 nearest O (at first 2.10 Å away) move about 0.05 Å outwards.", "The defect's own relaxation in HSE06 gained 0.05 eV at +1, 0.06 eV at 0 and 0.01 eV at −1.", "These further numbers aren't settled. Another state at a charge of 0 isn't counted, since some of the charge is in a band. If it is counted, then by HSE06's own states, at +1, 0 and −1, (0/−1) lies 0.16 eV above the valence-band top. The energy of so spread a hole depends on the cell. At its one k-point, the perfect crystal's highest filled level lies 0.13 eV below the valence-band top, and the hole gains up to 0.15 eV by exchange with itself."]}, "run_times": {"this_property": ["Our DFT code, r²SCAN single point (4 atoms, 256 k-points): 5 s on 4 vCPUs (AMD EPYC).", "Our DFT code, HSE06 single point with band energies (4 atoms, 432 k-points, bands at 1 k-point): 19 s on 16 vCPUs (AMD EPYC).", "Our DFT code, r²SCAN single point with band energies (4 atoms, 400 k-points, bands at 4 k-points): 6 s on 4 vCPUs (AMD EPYC).", "Our DFT code, r²SCAN DFPT Γ-point phonons, permittivity and Born charges with their ground state (4 atoms, 432 k-points, further k-points of its own for the field's response): 28 s on 4 vCPUs (AMD EPYC).", "pydefect, finite-size charge corrections, 12 runs: 2 to 4 s each on 4 vCPUs (Intel Xeon), summing to 28 s.", "Its runs, timed or not, include those on the perfect crystal, and the semilocal search for the defect's structures."]}}